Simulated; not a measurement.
{"formula": "Bi2Ge2Te5", "space_group": "P-3m1", "property": "electric field gradients and quadrupole couplings", "method": {"name": "r²SCAN+rVV10", "program": "dft", "known_error": "In our tests on 74 crystals, 83 quadrupole couplings of various elements lay typically 10% from the measured ones, and within 25% four times in five, though small ones can be far off."}, "notes": ["The gradients are for atoms at rest. Vzz is the tensor's principal value of largest size. A coupling is the size of eQVzz/h, for the isotope's tabulated quadrupole moment Q (Stone, IAEA, INDC(NDS)-0833, 2021, and for Bi arXiv:2503.19488). A site's number counts its element's sites in the structure's order. The gradients are calculated with harder PAW data than usual, which can change the gradients at elements other than Bi by about a tenth.", "Spin–orbit coupling is left out, which can move the gradients at and beside Bi and Te. In our tests it moved some heavy elements' by next to nothing, and Bi's in Bi₂Se₃ by over half."], "caution": "Some of these results are doubtful; see the notes after them.", "structure": {"cell": {"a": 4.267, "c": 17.885}, "sites": [["Bi", "2d", "1/3", "2/3", 0.1177], ["Ge", "2c", 0, 0, 0.3391], ["Te", "1a", 0, 0, 0], ["Te", "2d", "1/3", "2/3", 0.4161], ["Te", "2d", "1/3", "2/3", 0.7822]], "relaxed_in": "r²SCAN+rVV10", "starting_structure": "a calculated one from the Alexandria database"}, "values": {"sites": {"Bi": {"Vzz_1e21_V_per_m2": 6.71, "asymmetry": 0.0, "Vzz_axis": "along c", "isotope": "209Bi", "quadrupole_coupling_size_MHz": 68.5, "highest_NQR_line_MHz": 11.4}, "Ge": {"Vzz_1e21_V_per_m2": -1.86, "asymmetry": 0.0, "isotope": "73Ge", "quadrupole_coupling_size_MHz": 8.79, "highest_NQR_line_MHz": 1.47}, "Te1": {"Vzz_1e21_V_per_m2": 16.1, "asymmetry": 0.0}, "Te2": {"Vzz_1e21_V_per_m2": -16.3, "asymmetry": 0.0}, "Te3": {"Vzz_1e21_V_per_m2": 2.49, "asymmetry": 0.0}}}, "ground_state": {"method": "r²SCAN+rVV10", "program": "dft", "energy_above_hull_meV_per_atom": 54, "magnetic_order": "none"}, "notes_on_the_results": {"notes": ["By Löwdin's projections, Bi's p orbital along the axis of Vzz holds 0.88 electrons, and the two across it 0.90 each on average. These counts move charge from anions to cations, so they compare only between sites with like neighbours, and to about 0.03 electron. In our tests an imbalance of under 0.2 electron followed the gradient poorly.", "At Ge, Te1, Te2 and Te3, a coarser mesh of k-points may change the gradient by up to a quarter, or by 0.04 × 10²¹ V/m² where it is small.", "The remaining notes are on the crystal's structure and ground state.", "Another structure of this formula, one from the Materials Project in space group P-3m1 too but with its atoms arranged differently, lies 18 meV per atom below the crystal.", "The ground state's bands, in r²SCAN+rVV10, touch or overlap only slightly, and that functional can close a real gap."]}, "run_times": {"this_property": ["r²SCAN+rVV10 single point with electric field gradients, 2 runs (9 atoms, 800 eV cutoff): 37 s (900 k-points) and 60 s (1,815 k-points) on 16 vCPUs (AMD EPYC).", "r²SCAN+rVV10 single point (9 atoms, 441 k-points): 13 s on 16 vCPUs (AMD EPYC).", "Together these used 29 vCPU-minutes."]}}